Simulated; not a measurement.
{"formula": "ScNi2Al", "space_group": "P6_3/mmc", "property": "optical response and colour of a metal", "method": {"name": "r²SCAN", "program": "dft", "known_error": "In our tests on 21 metals, its reflectance near 633 nm missed the measured one by 4 percentage points in the median, but by 19 to 28 in copper, TiN and AuAl₂, and in an earlier test by 38 in VN."}, "notes": ["The spectrum is that of independent particles, without local fields or spin–orbit coupling. The free electrons' damping isn't calculated, but taken as 0.1 eV. The transitions between bands are smeared by 0.1 eV, and their lifetimes, which would smooth peaks and dips, are left out.", "A reflectance is a flat surface's at normal incidence, and the colour is that of its mirror reflection in daylight. They and ε are means over polarisations. The film is free-standing and has that mean ε, and the sunlight is AM1.5G. The sphere is far smaller than the wavelength, and a value for a range is a mean over photon energy. The dip is the lowest clear local minimum from 390 to 750 nm, and its place is only rough.", "The lowest plasmon is taken as the first energy at which ε₁ rises through zero with an ε₂ under 2, or under 5 if that zero is sharp. The strongest peak of energy loss can lie far higher."], "structure": {"cell": {"a": 4.248, "c": 7.253}, "sites": [["Sc", "2a", 0, 0, 0], ["Ni", "4f", "1/3", "2/3", 0.5924], ["Al", "2c", "1/3", "2/3", 0.25]], "relaxed_in": "r²SCAN", "starting_structure": "a calculated one from the Open Quantum Materials Database"}, "values": {"unscreened_plasma_energy_of_free_electrons_eV": 3.92, "least_unscreened_plasma_energy_over_polarisations_eV": 3.22, "polarisation_of_plasmon_and_onset": "along c", "lowest_plasmon_eV": 6.56, "interband_onset_eV": null, "reflectance_percent": {"450 nm": 45, "550 nm": 45, "633 nm": 47, "650 nm": 48}, "permittivity_at_633_nm": {"ε1": 1.9, "ε2": 15}, "dip_in_reflectance": {"wavelength_nm": 410, "reflectance_percent": 38}, "interband_ε2": {"0.5 eV": 49, "0.75 eV": 17, "1 eV": 11, "1.25 eV": 21, "1.5 eV": 23, "2 eV": 15, "3 eV": 10, "5 eV": 11}, "colour_CIELAB": {"L*": 73, "a*": 0, "b*": 1, "C*": 1}, "sunlight_absorbed_by_an_opaque_piece_percent": 46, "daylight_through_a_10_nm_film_percent": 30, "width_of_hyperbolic_range_eV": 0.11, "absorption_of_a_small_sphere_in_water_um2_per_um3": {"400 to 700 nm": 16, "700 to 1350 nm": 6.4}, "mean_interband_ε2_from_800_to_2500_nm": 21}, "ground_state": {"method": "r²SCAN", "program": "dft", "energy_above_hull_meV_per_atom": 80, "magnetic_order": "none"}, "notes_on_the_results": {"notes": ["The free electrons' plasma energy is 3.92 eV (3.2 across c and 5.0 along c). The plasmon is given for light polarised along c, where the crystal conducts best. That polarisation's ε₁ first rises through zero at 1.50 eV, but with an ε₂ of 5.1 that is too damped to count as a plasmon. The lowest zero that is sharp, or has little loss, is the plasmon at 6.56 eV. By axis, the lowest plasmons are: none under 8 eV (a zero at 0.83 eV is too damped) across c and 6.56 eV (a zero at 1.50 eV is too damped) along c.", "Up to 8 eV, the mean ε₂ of the transitions between bands has local peaks of 24 at 1.4 eV, 14 at 3.7 eV and 6.3 at 7.0 eV. For light polarised along c, the ε₂ of the transitions between bands is already over 1 at 0.3 eV, the lowest energy that is looked at, so no onset is given. A clear window, in which it stays under 1 just above the plasmon, is looked for only where the plasmon lies under 5 eV.", "Between 0.5 and 5 eV, a small sphere of it in water absorbs with its most prominent peak at 1.45 eV, where its cross-section for each volume is 13 μm² per μm³ and ε is −2.8 + 5.0i for the polarisation that absorbs most. By 5 eV that cross-section has risen further, to 56. The sphere's plasmon needs ε₁ near −3.5 and a small ε₂.", "From 0.99 eV to 1.10 eV the crystal is hyperbolic: ε₁ is negative for one polarisation and positive for another, and in both larger in size than ε₂. The loss matters least at 1.04 eV, where ε is 18 + 16i across c and −27 + 7.7i along c. Its lower end is set by the positive ε₁, and just beyond it ε is 13 + 13i across c. Its upper end is set by the positive ε₁, and just beyond it ε is 20 + 20i across c.", "The remaining notes are on the crystal's structure and ground state.", "The crystal lies 80 meV per atom above another structure of this formula, one from the Materials Project in space group Fm-3m."]}, "run_times": {"this_property": ["r²SCAN single point with independent-particle optics (8 atoms, 600 k-points, 118 bands, k·p interpolation between the k-points): 1.9 min on 4 vCPUs (Intel Xeon)."]}}